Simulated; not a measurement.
{"formula": "YbMgNiH4", "space_group": "P2_13", "property": "refractive index and optical absorption", "method": {"name": "r²SCAN with spin–orbit coupling, by independent particles, with the shift that would give HSE06's gap without the coupling, and without excitons, local fields or phonons", "program": "dft", "known_error": "We have no test on compounds of ytterbium, and in our tests on 54 other crystals with direct gaps over 1.2 eV, it missed the refractive index measured below the gap by 3% on average."}, "notes": ["Each transition is smeared by 0.1 eV, which limits how well an onset is placed.", "HSE06 puts ytterbium's filled 4f levels too high, so a gap that starts from them is too narrow, and far too narrow with the coupling.", "The remaining notes are on the crystal's structure and ground state.", "r²SCAN binds trivalent Yb too weakly, by about 0.6 eV for each Yb atom beyond its usual error, and divalent YbCl₂ by 0.4, in our tests against measurement.", "r²SCAN puts ytterbium's filled 4f states too high, so the real gap may be much wider than r²SCAN's.", "With spin–orbit coupling a gap in r²SCAN is usually too narrow, so it needn't be nearer the real one than the gap without."], "caution": "Some of these results are doubtful; see the notes after them.", "values": {"refractive_index_at_long_wavelengths": 2.85, "electronic_permittivity": 8.1, "refractive_index_at_589_nm": 4.24, "abbe_number": null, "onset_of_direct_absorption_at_1_per_μm_eV": 2.13, "onset_above_band_gap_eV": 0.17, "onset_of_direct_absorption_at_10_per_μm_eV": 2.14, "direct_absorption_at_589_nm_per_μm": 0, "efficiency_of_an_ideal_solar_cell_0.5_μm_thick_by_direct_absorption_percent": 18.2}, "structure": {"cell": {"a": 6.608}, "sites": [["Yb", "4a", 0.3501, 0.3501, 0.3501], ["Mg", "4a", 0.6585, 0.6585, 0.6585], ["Ni", "4a", 0.0444, 0.0444, 0.0444], ["H", "4a", 0.9069, 0.9069, 0.9069], ["H", "12b", 0.0604, 0.5584, 0.2408]], "relaxed_in": "r²SCAN", "starting_structure": "a calculated one from the Materials Project"}, "ground_state": {"method": "r²SCAN", "program": "dft", "energy_above_hull_meV_per_atom": 24, "magnetic_order": "none"}, "notes_on_the_results": {"notes": ["The shift to HSE06's gap, of 1.72 eV, is probably set by d or f levels. It would then be false for the other transitions, and this spectrum far from the real one.", "Every transition is moved up by 1.72 eV, which without the coupling would make the least direct gap 2.49 eV, as in HSE06. The coupling narrows r²SCAN's least direct gap by 0.36 eV, to 0.40 eV, which the shift makes 2.13 eV. It narrows r²SCAN's band gap by 0.34 eV, and the same change turns the 2.30 eV in HSE06 into 1.96 eV.", "Up to 9 eV, the mean ε₂, smoothed, has peaks of 13 at 2.4 eV and 12 at 4.5 eV.", "The index doesn't rise from 656 nm to 486, where it is 3.49 and 2.43, so it has no Abbe number.", "Sunlight (AM1.5G) offers 15.5 mA/cm² above the band gap of 1.96 eV, of which a film 500 nm thick on a mirror, with no reflection at its front, absorbs 12.0 by direct transitions. With only the radiative loss of a perfect absorber with that gap, a film's efficiency would be 18.2%. That is as uncertain as the absorption near the edge.", "Without the coupling, by the same functional and shift, absorption would reach 1 per μm at 2.49 eV, which is 0.19 eV above its band gap of 2.30 eV; the index at 589 nm would be 3.13; a film's efficiency would be 11.7%.", "The shift exceeds the unshifted direct gap with the coupling, so the strength of the absorption near the edge is uncertain. r²SCAN misplaces the f levels of Yb, so the transitions from or to them are unreliable.", "HSE06's own gap with the coupling is 1.86 eV, where this spectrum takes 1.96."]}, "run_times": {"this_property": ["r²SCAN single point (28 atoms, 32 k-points): 15 s on 4 vCPUs (AMD EPYC).", "HSE06 single point with band energies (28 atoms, 54 k-points, bands at 3 k-points): 2.4 min on 16 vCPUs (AMD EPYC).", "r²SCAN+SOC single point with band energies (28 atoms, 54 k-points, with a search for the band edges over many further k-points): 5.6 min on 16 vCPUs (AMD EPYC).", "r²SCAN+SOC single point with independent-particle optics (28 atoms, 250 k-points, 6,750-point k-mesh for the optics, 220 empty bands): 1.8 h on 32 vCPUs (AMD EPYC).", "r²SCAN single point with independent-particle optics (28 atoms, 250 k-points, 6,750-point k-mesh for the optics, 110 empty bands): 12 min on 16 vCPUs (AMD EPYC).", "r²SCAN single point with independent-particle optics (28 atoms, 108 k-points, 110 empty bands): 13 min on 4 vCPUs (AMD EPYC).", "Together these used 63 vCPU-hours."]}}